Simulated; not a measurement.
{"formula": "C14H10O6S", "space_group": "P2_1/m", "property": "orbital make-up of the electronic states", "method": {"name": "r²SCAN+rVV10, with Löwdin's projections of the states", "program": "our DFT code", "known_error": "In our tests on 61 crystals, our DFT code and VASP agreed within 0.05 eV on a centre and 1 point on a share nine times in ten, but another choice of orbitals often changes a share by 10 to 60% of itself, and typically moves a centre by 0.1 eV, or by 0.3 for an early metal's d and 0.7 for a metal's p."}, "notes": ["Our DFT code projects the states on free atoms' orbitals, made orthogonal by Löwdin's method, and our own script averages over energy, so counts and shares are approximate.", "A shell's centre is the mean energy of the middle 80% of its filled states, over all its element's atoms, and its marks are the means around their 10% and 90% points. Its count includes its share of the bonds, so a formally empty shell has one too.", "Energies are from the valence-band top, and states are counted down to −12 eV. A shell may have gaps between its marks, so its centre is a mean and needn't be a level. Weight in a distant band can pull a mark far out, and the centre too.", "The shares of the highest filled and the lowest empty state are means over any states that are degenerate with them. Those within 0.3 eV can differ, since a flatter band nearby can outweigh that state.", "The rest of the states lies in shells that aren't named, such as most elements' outer s, or in no orbital, as between the atoms.", "The remaining notes are on the crystal's structure and ground state.", "In a crystal of molecules, the gap in r²SCAN+rVV10 was typically 35 to 45% narrower than by G₀W₀ in our tests."], "caution": "Some of these results are doubtful; see the notes after them.", "values": {"filled_shells": {"C 2p": {"electrons_per_atom": 2.7, "centre_eV": -4.29, "lower_mark_eV": -9.1, "upper_mark_eV": -0.5}, "H 1s": {"electrons_per_atom": 0.6, "centre_eV": -5.52, "lower_mark_eV": -9.6, "upper_mark_eV": -2.5}, "O 2p": {"electrons_per_atom": 4.7, "centre_eV": -3.26, "lower_mark_eV": -7.5, "upper_mark_eV": -0.8}, "S 3p": {"electrons_per_atom": 1.8, "centre_eV": -6.54, "lower_mark_eV": -10.4, "upper_mark_eV": -3.6}}, "shares_within_0.3_eV_of_the_valence_band_top_percent": {"C 2p": 90, "O 2p": 9, "the rest": 1}, "shares_within_0.3_eV_of_the_conduction_band_bottom_percent": {"C 2p": 77, "O 2p": 14, "S 3p": 2, "the rest": 6}, "shares_of_the_highest_filled_state_percent": {"C 2p": 86, "O 2p": 14, "the rest": 1}, "shares_of_the_lowest_empty_state_percent": {"C 2p": 76, "O 2p": 15, "S 3p": 2, "the rest": 7}}, "structure": {"cell": {"a": 4.847, "b": 22.809, "c": 5.596, "beta": 108.11}, "sites": [["C", "4f", 0.0245, 0.0984, 0.0905], ["C", "4f", 0.0664, 0.124, 0.3255], ["C", "4f", 0.1096, 0.6699, 0.6489], ["C", "4f", 0.2017, 0.6169, 0.1181], ["C", "4f", 0.228, 0.0533, 0.0546], ["C", "4f", 0.3283, 0.689, 0.8604], ["C", "4f", 0.3779, 0.6629, 0.0945], ["H", "4f", 0.0758, 0.6912, 0.4689], ["H", "4f", 0.2335, 0.5955, 0.2977], ["H", "4f", 0.2369, 0.1077, 0.4863], ["H", "4f", 0.4204, 0.5119, 0.7854], ["H", "4f", 0.5467, 0.6799, 0.2552], ["O", "2e", 0.1966, 0.25, 0.9544], ["O", "2e", 0.441, 0.25, 0.421], ["O", "4f", 0.1965, 0.0312, 0.8464], ["O", "4f", 0.4427, 0.0407, 0.2569], ["S", "2e", 0.4576, 0.25, 0.1676]], "relaxed_in": "r²SCAN+rVV10", "starting_structure": "a measured one from the Crystallography Open Database"}, "ground_state": {"method": "r²SCAN+rVV10", "program": "our DFT code", "energy_above_hull_meV_per_atom": 209, "magnetic_order": "none"}, "notes_on_the_results": {"notes": ["What a shell has below the lowest energy that is counted, as in the 2s bands of N, O and F, is left out, so its count can be short. That limit may run through a band here, so the marks and centres of S 3p may depend on it.", "The remaining notes are on the crystal's structure and ground state.", "The crystal's relaxation moved far from the starting structure.", "Its volume ends 7% smaller than in the measured structure from which it began. The calculation leaves out thermal and zero-point expansion."]}, "run_times": {"this_property": ["Our DFT code, r²SCAN+rVV10 single point with density of states (62 atoms, 90 k-points, 396-point k-mesh for the density of states): 4.0 min on 16 vCPUs (Intel Xeon)."]}}